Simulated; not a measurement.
{"formula": "YAuS2", "space_group": "R-3m", "property": "lattice thermal conductivity", "of": {"temperature_K": 300}, "method": {"name": "harmonic phonons by finite displacements in r²SCAN+rVV10", "program": "Our DFT code for the forces and phonopy 4.13 for the interpolation, with our own scripts for the force constants and sums", "known_error": "In our tests of r²SCAN, 11 of 136 crystals with a measured structure had an imaginary mode, and in 7 crystals whose lowest mode was at 20i to 73i cm⁻¹, VASP's lay within 9 cm⁻¹ of it."}, "notes": ["Wavevectors q are in the reciprocal axes of the conventional cell.", "The values leave out spin–orbit coupling.", "The remaining notes are on the crystal's structure and ground state.", "The gap in r²SCAN+rVV10 is typically 20 to 30% too narrow, by our tests.", "With spin–orbit coupling a gap in r²SCAN+rVV10 is usually too narrow, so it needn't be nearer the real one than the gap without."], "caution": "The crystal's structure or ground state is in some doubt; see the notes after the results.", "values": {"conductivity_W_per_m_K": null}, "structure": {"cell": {"a": 4.06, "c": 22.081}, "sites": [["Y", "3a", 0, 0, 0], ["Au", "3b", 0, 0, 0.5], ["S", "6c", 0, 0, 0.3968]], "relaxed_in": "r²SCAN+rVV10", "starting_structure": "a calculated one from the Alexandria database"}, "ground_state": {"method": "r²SCAN+rVV10", "program": "our DFT code", "energy_above_hull_meV_per_atom": 78, "magnetic_order": "none"}, "notes_on_the_results": {"notes": ["No conductivity was calculated, since the Boltzmann equation needs every phonon to be real.", "There are imaginary modes at 1 of the 8 wavevectors that were calculated. The lowest calculated mode is 11i cm⁻¹ at q = (0, 0, 3/2). It has 58% of its kinetic energy on Y and 42% on S, and moves the atoms mostly perpendicular to c. So the crystal would probably distort at 0 K, unless zero-point motion prevents it. Heat can make such a structure stable, which harmonic phonons can't show.", "The remaining notes are on the crystal's structure and ground state.", "Another structure of this formula, one built by analogy with a form of YCuS₂, in space group Pnma, lies 37 meV per atom below the crystal."]}, "run_times": {"this_property": ["Our DFT code, r²SCAN+rVV10 single point, 7 runs (4 atoms, 256 k-points): 8 to 16 s each on 4 vCPUs (Intel Xeon), summing to 1.7 min.", "Our DFT code, r²SCAN+rVV10 single point, 27 runs: from 4 s (8 atoms, 128 k-points) to 29 s (16 atoms, 64 k-points) on 16 vCPUs, summing to 6.2 min.", "Our DFT code, r²SCAN DFPT permittivity and Born charges with their ground state (4 atoms, 196 k-points, further k-points of its own for the field's response): 19 s on 4 vCPUs (Intel Xeon).", "phonopy, phonon spectrum and thermal properties from given force constants (4 atoms): 2 s on 4 vCPUs (Intel Xeon).", "phonopy, phonon density of states from given force constants (4 atoms): 2 s on 4 vCPUs (Intel Xeon).", "Together these used 1.8 vCPU-hours."]}}